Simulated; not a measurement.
{"series": "the W 4f line of W that is bonded to eight W and three O at an interface, from that of the W electrode there, by the stack", "what_changes": "the stack, and the atom's own place and strain", "about": "These values are gathered from the members' own records, and the series may have further members that aren't given here. A pair of members is compared in the methods that have both. The methods disagree on it if two put it in opposite orders, each by more than any stated margin, and it's otherwise too close to tell if one is within that margin. Signs are counted likewise. A percentage is null where the mean size is within the margin. Agreement between methods doesn't show that they're right.", "quantities": [{"quantity": "its shift, in eV", "methods_and_checks": ["XPS binding energies by ΔSCF in VASP 6.6.1, with plane waves to 420 eV and PAW potentials, in the meta-GGA r²SCAN, the meta-GGA LAK and the GGA PBEsol, each self-consistent. A binding energy is the total energy with one core electron taken from one atom, less the ground state's, with the atoms held. The valence electrons relax about the hole. The hole is spherical and has no spin, and the other core electrons are frozen, so there are no multiplets, spin–orbit splittings, satellites or widths. The structures were relaxed beforehand in our DFT code's r²SCAN. The runs have the one k-point (¼, ¼, 0), 0.2 eV of Gaussian smearing and no spin. The electron goes to the Fermi level, so the cell stays neutral. The hole's periodic images are removed by this study's own model of a Gaussian charge between grounded plates, with the oxide's calculated optical permittivity. The metal's electrons screen the hole, partly on its own atom, whose gain is counted in the bands within about 1 eV of the Fermi level. Holes are made only in the metal and within about 5.5 Å of it, since in so small a cell a further one and its images can pull the oxide's conduction band down to the Fermi level. Each binding energy is calculated as a difference from the same line in a gas, and put on an absolute scale by the measured W 4f₇/₂ at 37.92 eV in W(CO)₆ (as given in Chen, Lawrence Berkeley Laboratory preprint LBL-11443, 1980). A shift uses no measured value. Against measurements, this study's HSE06 values (r²SCAN's at metals) were off on average by 0.32 eV (28.4%) in 55 shifts of atoms at interfaces or defects (with the right sign in 50 of the 51 of 0.3 eV or more), 0.33 eV (12.1%) in 16 shifts between layers (with the right sign in 16 of the 16 of 0.3 eV or more) and 0.42 eV (42% of a typical shift of 1 eV) in 38 lines counted from another element's or from a metal's Fermi level. Our marks are 25% with nine right signs in ten for each of the first two groups, and 0.5 eV for the third. By those, the first misses. Without GeO₂'s values, whose miss led us to change Ge's PAW file, the first group was 0.29 eV (26.6%) off, and the first misses. 49 more measured values have no calculated one. A measured peak's assignment to a bonding is itself often inferred, and some were measured on another shell, as Ga's and Ge's 3d. Of the shifts in the first two groups, W's 3 were 0.08 eV (22%) off, too small. As a test of the frozen core, HSE06's shifts between gas molecules were set against all-electron ΔSCF in PySCF: W 4f was, in one shift, 0.20 eV (5%) too large. Each value is one atom's, in one small model, and atoms of one bonding differ by a few tenths of an eV in a glass. The core is frozen but for the hole."], "members": [{"member": "W73 in a stack of amorphous SiO₂ between W(110) electrodes with 1.8 more O per nm², in the electrode's outer plane at interface 1", "r²SCAN": 0.6, "LAK": 0.59, "PBEsol": 0.59}, {"member": "W74 in a stack of amorphous Al₂O₃ between W(110) electrodes with 6.2 more O per nm², in the electrode's outer plane at interface 1", "r²SCAN": 0.55, "LAK": 0.54, "PBEsol": 0.53}, {"member": "W78 in a stack of amorphous HfO₂ between W(110) electrodes with 6.2 more O per nm², 0.3 Å outside the electrode's outer plane at interface 1", "r²SCAN": 0.67, "LAK": 0.67, "PBEsol": 0.63}], "agreement": {"margin": 0.1, "all methods": {"on_each_member's_sign": {"agree": 3, "disagree": 0}, "on_each_pair's_order": {"agree": 0, "disagree": 0, "too_close_to_tell": 3}}, "LAK against r²SCAN": {"on_each_member's_sign": {"agree": 3, "disagree": 0}, "on_each_pair's_order": {"agree": 1, "disagree": 0, "too_close_to_tell": 2}, "mean_difference": -0.00667, "mean_absolute_difference_as_percent_of_the_mean_size": 1.1, "mean_absolute_difference_in_changes_between_members_as_percent_of_their_mean_size": null}, "PBEsol against r²SCAN": {"on_each_member's_sign": {"agree": 3, "disagree": 0}, "on_each_pair's_order": {"agree": 0, "disagree": 0, "too_close_to_tell": 3}, "mean_difference": -0.0233, "mean_absolute_difference_as_percent_of_the_mean_size": 3.8, "mean_absolute_difference_in_changes_between_members_as_percent_of_their_mean_size": null}}}]}